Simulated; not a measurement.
{"formula": "LaZn9In2", "space_group": "R-3m", "property": "Bader charges", "method": {"name": "r²SCAN, with Bader's analysis of the density", "program": "our DFT code", "known_error": "In our tests on over 100 crystals, our DFT code's and VASP's mean charges of an element differed by 0.01 e in the median, and by about 0.3 e at most, in perchlorates, where our DFT code's match a calculation with all the electrons."}, "notes": ["Sites are numbered by element in the order of the structure's list, and are given only where an element's atoms differ by 0.05 e or more.", "A Bader charge is not an oxidation state: in a salt it's usually smaller, and in an alloy it also counts how the atoms share the space.", "Our own script averages the atoms' charges, and gives any maximum of the density on a bond between two like atoms of a non-metal or metalloid to those atoms.", "Electrons between the atoms, as in an electride, count as an atom's unless the density has a maximum there."], "values": {"mean_charges_e": {"La": 1.37, "Zn": -0.17, "In": 0.07}, "charges_of_unlike_sites_e": {"Zn1": -0.16, "Zn2": -0.24, "Zn3": -0.15}, "mean_basin_volumes_Å3": {"La": 22.3, "Zn": 16.1, "In": 22.6}}, "structure": {"cell": {"a": 5.431, "c": 24.939}, "sites": [["La", "3a", 0, 0, 0], ["Zn", "3b", 0, 0, 0.5], ["Zn", "6c", 0, 0, 0.3318], ["Zn", "18h", 0.1655, 0.8345, 0.2484], ["In", "6c", 0, 0, 0.1393]], "relaxed_in": "r²SCAN", "starting_structure": "a calculated one from the Alexandria database"}, "ground_state": {"method": "r²SCAN", "program": "our DFT code", "energy_above_hull_meV_per_atom": 120, "magnetic_order": "none"}, "run_times": {"this_property": ["Our DFT code, r²SCAN single point with Bader charges (12 atoms, 500 k-points): 29 s on 4 vCPUs (Intel Xeon)."]}}